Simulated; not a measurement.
{"formula": "CH3NH3AsO2·H2O", "space_group": "P2_1", "property": "surface energy and band edges", "of": {"face": "(0 0 1)", "terminations": ["H, with 2 H (out of 3 H) at 0.56 Å and C at 0.71 Å beneath it as cut", "H (out of 3 H), with O at 0.88 Å beneath it as cut"]}, "method": {"name": "r²SCAN+rVV10 on a slab, with HSE06 for the band edges that are marked so", "program": "dft", "known_error": "In our tests on ten faces, ionisation energies were on average 0.4 eV off in HSE06 and 0.8 in r²SCAN, and up to 1.1 and 1.7 too low (MgO), and seven faces' affinities 0.3 and 0.4 eV off on average, and up to 0.9 and 1.2; the surface energy is untested."}, "notes": ["Layers, chains or molecules can stay where the learned potential left them, with forces under the limit, so the outer atoms' moves are unsure.", "The cut isn't flat, but goes round some atoms.", "The cut breaks only long contacts, 4.0 H–O (1.74 Å) per nm², for the two new faces together.", "The slab's two sides differ, so its energy and stress are their means, and any pair of numbers is in the order of the terminations.", "The slab is bare and stoichiometric. A learned potential (PET-OMat) chose its cut and starting positions, from which r²SCAN+rVV10 relaxed it, with its middle held. A reconstruction may have been missed.", "The remaining notes are on the crystal's structure and ground state.", "The gap in r²SCAN+rVV10 is typically 20 to 30% too narrow, by our tests."], "structure": {"cell": {"a": 5.411, "b": 4.652, "c": 10.226, "beta": 94.47}, "sites": [["C", "2a", 0.0411, 0, 0.1603], ["H", "2a", 0.1102, 1.0002, 0.3623], ["H", "2a", 0.1212, 0.4986, 0.9097], ["H", "2a", 0.149, 0.1939, 0.1462], ["H", "2a", 0.1491, 0.6806, 0.6899], ["H", "2a", 0.1453, 0.3096, 0.6904], ["H", "2a", 0.1549, 0.8116, 0.145], ["H", "2a", 0.4206, 0.0025, 0.85], ["H", "2a", 0.4989, 0.8283, 0.9804], ["As", "2a", 0.4371, 0.4883, 0.395], ["O", "2a", 0.3004, 0.9944, 0.6877], ["O", "2a", 0.4349, 0.1094, 0.4431], ["O", "2a", 0.4859, 0.5156, 0.0635], ["N", "2a", 0.0415, 0.4964, 0.7048]], "relaxed_in": "r²SCAN+rVV10", "starting_structure": "a measured one from the Crystallography Open Database", "slab": {"atoms": 84, "thickness_A": 30.6, "surface_cell": {"a": 4.65, "b": 5.41, "gamma": 90.0}}}, "values": {"mean_surface_energy_J_per_m2": 0.22, "ionisation_energy_eV": [4.56, 5.45], "electron_affinity_eV": [0.32, 1.21], "ionisation_energy_hse06_eV": [5.03, 5.93], "electron_affinity_hse06_eV": [-0.12, 0.78], "mean_tensile_surface_stress_averaged_over_directions_N_per_m": 0.0, "outer_atoms_move_out_from_slab_middle_A": [{"H": -0.15}, {"H": -0.13}]}, "ground_state": {"method": "r²SCAN+rVV10", "program": "dft", "energy_above_hull_meV_per_atom": 66, "magnetic_order": "none"}, "notes_on_the_results": {"notes": ["Another cut of this face gives 0.26 J/m²."]}, "run_times": {"this_property": ["The learned potential PET-OMat, first guess at the structure, which DFT may not use (28 atoms): 9 s on 4 vCPUs (AMD EPYC).", "The learned potential PET-OMat, screening and relaxations of candidate slabs, 3 runs (at most 128 atoms): from 4.0 min (1 face) to 20 min (13 faces) on 16 vCPUs (AMD EPYC), summing to 30 min.", "r²SCAN+rVV10 relaxation in a fixed cell, 10 runs (cell with vacuum): from 28 s (84 atoms, 12 k-points, 5 steps) to 4.8 min (140 atoms, 8 k-points, 7 steps) on 16 vCPUs (Intel Xeon), summing to 13 min.", "r²SCAN+rVV10 single point, 20 runs: from 7 s (28 atoms, 60 k-points) to 60 s (140 atoms, 10 k-points, cell with vacuum) on 16 vCPUs, summing to 7.9 min.", "r²SCAN+rVV10 single point with band energies, 5 runs (cell with vacuum): from 45 s (84 atoms, 20 k-points, bands at 38 k-points) to 2.2 min (140 atoms, 10 k-points, bands at 22 k-points) on 16 vCPUs, summing to 6.4 min.", "r²SCAN+rVV10 single point with band energies, 2 runs (28 atoms, bands at 1 k-point): 19 s (24 k-points) and 22 s (32 k-points) on 4 vCPUs (Intel Xeon).", "HSE06 single point with band energies (28 atoms, 24 k-points, bands at 5 k-points): 16 s on 16 vCPUs (Intel Xeon).", "HSE06 single point, 5 runs (cell with vacuum): from 48 s (56 atoms, 9 k-points) to 2.0 min (84 atoms, 6 k-points) on 16 vCPUs, summing to 6.7 min.", "Together these used 17 vCPU-hours.", "These runs were for 5 cuts of its faces together."]}}